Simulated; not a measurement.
{"title": "In(CH₃)₃(g) → In(CH₃)₂* + CH₃*, at a threefold atom at the trench's edge and the dimer atom that it bears (bare In and bare As) on InAs(001)-β2(2×4)", "sort": "dissociative adsorption", "process": "epitaxy on InAs from the vapour, or its doping, pretreatment or contamination", "equation": "In(CH₃)₃(g) → In(CH₃)₂* + CH₃*", "surface": "InAs(001)-β2(2×4): two As dimers on top and one in a trench. It is clean. The site is a threefold atom at the trench's edge and the dimer atom that it bears (In and As), which are bare. In the equation, * marks a group on the surface.", "molecules": ["trimethylindium"], "series": [{"series": "dissociative adsorption, as the crystal changes (reaction: In(CH₃)₃(g) → In(CH₃)₂* + CH₃*; face: (001)-β2(2×4); cover of the other sites: none; site: a threefold atom at the trench's edge and the dimer atom that it bears)", "what_changes": "the crystal", "here": "InAs, at a threefold atom at the trench's edge and the dimer atom that it bears (bare In and bare As)"}, {"series": "dissociative adsorption, as the reaction changes (crystal: InAs; face: (001)-β2(2×4); cover of the other sites: none; at a threefold atom at the trench's edge and the dimer atom that it bears (bare In and bare As))", "what_changes": "the reaction", "here": "In(CH₃)₃(g) → In(CH₃)₂* + CH₃*"}, {"series": "dissociative adsorption, as the site changes (reaction: In(CH₃)₃(g) → In(CH₃)₂* + CH₃*; crystal: InAs; face: (001)-β2(2×4); cover of the other sites: none)", "what_changes": "the site", "here": "at a threefold atom at the trench's edge and the dimer atom that it bears (bare In and bare As)"}], "method": {"slab": "The slab has 7 atomic layers, and was built at the bulk's r²SCAN+rVV10 lattice constants. Its lowest two layers are held, as is the underside's ending of H on three dangling bonds in four. The top's reconstruction and cover were chosen, and weren't tested against others. For this record DFT relaxed all but the 56 held atoms of the slab's 124 (In₄₄As₅₆H₂₄), in a periodic cell of 17.20 by 17.20 Å at 90° (2.96 nm²) that is 27.5 Å high.", "dft": "Plane-wave PAW DFT in our DFT code, with a cutoff of 510 eV (around which the plane waves fade out), the single k-point (0.25, 0.25), Gaussian smearing of 0.02 eV and a dipole correction. Each gas is one molecule in a box, at the same cutoff. Structures were converged on r²SCAN+rVV10's own forces, to 0.03 eV/Å unless a doubt says otherwise, by our optimiser, in which a learned potential only chooses the next point. Each energy is then a single point with a search for lower electronic states, magnetic ones included. The values in HSE06-D3(BJ), rev-vdW-DF2 and RPBE are such single points on r²SCAN+rVV10's structures, and not those methods' own minima or saddles. RPBE has no dispersion term, so can put a state that dispersion binds, as it does a large adsorbed molecule, far too high.", "search": "Paths were searched with the potential PET-MAD (PET-MAD-S 1.6, learned from r²SCAN without spin), with D3(BJ) added. From 2 choices of reacting atoms it relaxed 107 poses with the bonds half made, tried to climb from 16 of them to saddles, and drove the bonds from 10 other starts, and found 7 paths, repeats included. The choices were of these sorts: In(CH₃)₂ goes to the In atom and CH₃ to the As atom; In(CH₃)₂ goes to the As atom and CH₃ to the In atom. 2 of the lowest paths were then tried in DFT. The record gives one that runs downhill from the gas if there is one, and otherwise the lowest, preferring those without side reactions. A lower path, or another reaction altogether, may exist. Any barrier between the gas and the path's start wasn't searched for in DFT.", "zero_point_terms": "They are harmonic, from the vibrations of 19 atoms at and around the reacting bonds, with all the others held. Each is for r²SCAN+rVV10's own states, and needn't suit a method whose value is between others.", "warnings": "The optimiser's points go through the program's interface for dynamics, which can warn of a trajectory's energy whenever the search jumps to an unrelated structure. A real change of electronic state at a given structure shows against its single point, and is then listed as a doubt."}, "known_errors": ["This sort of step missed our check against measurements. Against 3 measured activation energies of hydrides' and HCl's sticking on Si(001) and Ge(001), with zero-point terms added and the lowest of our mechanisms for each, r²SCAN+rVV10 was off by 0.33 eV on average (98% of their mean size), and too low in each. On the same structures the error was 0.26 eV (77%) in HSE06-D3(BJ), 0.21 eV (62%) in rev-vdW-DF2, 0.19 eV (57%) in RPBE. An apparent activation energy of sticking is only a rough measure of the saddle's energy from the gas.", "In 94 random steps of this kind, a second search with two to four times the tries found a path more than 0.1 eV lower, or one with no barrier, in 6, where barriers averaged 1.0 eV. Six slower ones hadn't ended, and neither search can find a mechanism that wasn't among its routes.", "On our structures, mostly of non-metals, VASP's single points repeated 133 of r²SCAN+rVV10's barriers to 0.008 eV on average (1% of their mean size), and 159 reaction energies to 0.012 eV (1%). A finer k-mesh moved such values by under 0.01 eV on average (under 1%), and by 0.17 eV at most.", "Energies are electronic ones, extrapolated to no smearing, with no zero-point, thermal or entropy terms and no spin–orbit coupling. They hold for this slab and coverage, and the slab's size wasn't varied for this case."], "reacting_bonds": {"site_and_mechanism": "In(CH₃)₂ goes to the As atom and CH₃ to the In atom", "bonds_to_form": ["In125–As4", "C126–In14"], "bonds_to_break": ["In125–C126"]}, "outcome": "No barrier was found along this path. DFT followed it downhill to the reacted state. It starts 0.19 eV below the reactants apart, with the gas's nearest atom 4.0 Å from one of the surface's. The gas can also stay whole, as the adsorbed complex, and the barrier from that is unknown.", "values": [{"quantity": "barrier from the path's start to its end", "definition": "No saddle was found, in r²SCAN+rVV10. The other methods didn't test that.", "eV": {"r²SCAN+rVV10": 0.0}}, {"quantity": "adsorption energy", "definition": "The energy of the adsorbed complex less that of the reactants apart. It's negative where the gas binds, before it reacts. Only places near the reacting sites were searched.", "eV": {"r²SCAN+rVV10": -0.8, "HSE06-D3(BJ)": -0.95, "rev-vdW-DF2": -0.64, "RPBE": 0.14}, "agreement": "The slab's 3 methods with dispersion agree on the sign, and span 0.31 eV, or 39% of r²SCAN+rVV10's value. RPBE, without dispersion, has the opposite sign to r²SCAN+rVV10.", "zero_point_term_to_add_eV": {"r²SCAN+rVV10": 0.02}}, {"quantity": "reaction energy", "definition": "The energy of the path's end less that of the reactants apart. It's negative where the step releases energy. The product is the minimum in which this path ends, and may not be the lowest.", "eV": {"r²SCAN+rVV10": -1.32, "HSE06-D3(BJ)": -1.49, "rev-vdW-DF2": -1.03, "RPBE": -0.37}, "agreement": "The slab's 3 methods with dispersion agree on the sign, and span 0.46 eV, or 35% of r²SCAN+rVV10's value. RPBE, without dispersion, has the same sign as r²SCAN+rVV10.", "zero_point_term_to_add_eV": {"r²SCAN+rVV10": 0.04}}, {"quantity": "reaction energy to the lowest product found", "definition": "The same equation's energy, to the lowest product of this equation alone that DFT met in its search for paths, relaxed again. This case's series take this value. In it As4 is bonded to As6, In13, In14 and In125; In14 is bonded to C126, As31, As27 and As4; In125 is bonded to C134, C130, As4 and As3; C126 is bonded to H128, H129, H127 and In14.", "eV": {"r²SCAN+rVV10": -1.6, "HSE06-D3(BJ)": -1.78, "rev-vdW-DF2": -1.28, "RPBE": -0.44}, "agreement": "The slab's 3 methods with dispersion agree on the sign, and span 0.50 eV, or 31% of r²SCAN+rVV10's value. RPBE, without dispersion, has the same sign as r²SCAN+rVV10."}], "states": {"about": "All of these are r²SCAN+rVV10's, unless a key names another method. An atom's number is its place in the cell, and a bonded neighbour is any atom within about 1.3 times the sum of the covalent radii, which at a saddle can be a mere contact. Energies count from the surface before the step, with any arriving gas far away. Bader's charges are left out where their basins were doubtful, and on a slab with covalent bonds between like atoms, where their signs can mislead. Löwdin's are on another scale, and are too positive by the electrons that their orbitals miss, as their mean shows. A slab's gap and edges are those of the whole thin slab at its k-points, surface states and underside included, so they aren't the material's own. Those points omit Γ, so they can overstate even the slab's gap, and serve only to compare states. Where a molecule has no bound empty level, its LUMO is a state of its box. The dipole is the whole cell's, and is positive where its positive end is on top.", "in_order": [{"state": "the surface before the step", "is": "a minimum", "bonded_neighbours_Å": {"As4": "As6 2.48, In14 2.59, In13 2.71", "In14": "As4 2.59, As31 2.61, As27 2.65"}, "loewdin_charges_e": {"As4": -0.12, "In14": 0.36, "mean of all atoms": 0.03}, "gap_eV": {"r²SCAN+rVV10": 1.1, "HSE06-D3(BJ)": 1.47}, "band_edges_from_the_vacuum_eV": {"r²SCAN+rVV10": {"highest_filled": -5.26, "lowest_empty": -4.15}, "HSE06-D3(BJ)": {"highest_filled": -5.45, "lowest_empty": -3.98}}, "dipole_e_Å": -0.65}, {"state": "the arriving gas", "is": "a molecule of InC₃H₉", "lengths_Å": {"In125–C126": 2.17}, "bonded_neighbours_Å": {"In125": "C134 2.17, C130 2.17, C126 2.17", "C126": "H128 1.09, H129 1.09, H127 1.09, In125 2.17"}, "loewdin_charges_e": {"In125": 1.01, "C126": -0.81, "mean of all atoms": 0.03}, "homo_lumo_gap_eV": {"r²SCAN+rVV10": 4.76, "HSE06-D3(BJ)": 5.4}}, {"state": "the adsorbed complex", "is": "a minimum off the path, the lowest that was found with the gas whole, which may lie at another site", "energy_eV": -0.8, "lengths_Å": {"In125–C126": 2.19, "In125–As4": 2.91, "H133–In10": 2.92}, "bonded_neighbours_Å": {"As4": "As6 2.47, In14 2.59, In13 2.70, In125 2.91", "In10": "As22 2.64, As1 2.71, As2 2.72, As26 2.75", "In125": "C134 2.17, C126 2.19, C130 2.20, As4 2.91", "C126": "H129 1.09, H127 1.09, H128 1.09, In125 2.19", "H133": "C130 1.09"}, "loewdin_charges_e": {"As4": -0.09, "In10": 0.23, "In125": 0.82, "C126": -0.79, "H133": 0.15, "mean of all atoms": 0.03}, "gap_eV": {"r²SCAN+rVV10": 1.1, "HSE06-D3(BJ)": 1.47}, "dipole_e_Å": -0.79}, {"state": "the path's start", "is": "no minimum, but the point from which DFT's free relaxation began, as the potential's search placed it", "energy_eV": -0.19, "lengths_Å": {"In125–As4": 4.31, "C126–In14": 4.84, "In125–C126": 2.17}}, {"state": "the path's end", "is": "a minimum", "energy_eV": -1.32, "lengths_Å": {"In125–As4": 2.61, "C126–In14": 2.19, "In125–C126": 3.45}, "bonded_neighbours_Å": {"As4": "As6 2.47, In125 2.61, In13 2.70, In14 2.71", "In14": "C126 2.19, As31 2.63, As27 2.71, As4 2.71", "In125": "C134 2.15, C130 2.15, As4 2.61", "C126": "H127 1.09, H128 1.09, H129 1.09, In14 2.19"}, "loewdin_charges_e": {"As4": -0.17, "In14": 0.43, "In125": 0.84, "C126": -0.76, "mean of all atoms": 0.03}, "gap_eV": {"r²SCAN+rVV10": 1.13, "HSE06-D3(BJ)": 1.5}, "dipole_e_Å": -0.02}]}, "structures": {"about": "Positions in Å of the reacting groups and the atoms that hold them, with the vacuum along +z. The slab is periodic in its plane, so two bonded atoms may be printed a cell apart. The minima and saddles are r²SCAN+rVV10's.", "the path's start": "As4 8.67 7.34 16.28; As6 8.66 9.82 16.28; In13 6.56 6.68 14.68; In14 10.22 6.60 14.33; As27 10.89 4.28 13.23; As31 10.95 8.59 12.82; In125 10.39 6.30 20.10; C126 12.10 6.58 18.79; H127 12.16 5.81 18.02; H128 12.08 7.57 18.32; H129 13.00 6.53 19.40; C130 9.43 4.36 20.23; H131 10.16 3.64 20.59; H132 8.59 4.38 20.93; H133 9.07 4.01 19.26; C134 9.82 7.86 21.50; H135 8.76 8.11 21.41; H136 10.00 7.49 22.51; H137 10.41 8.77 21.36", "the path's end": "As4 8.60 7.46 15.90; As6 8.65 9.91 16.22; In13 6.40 6.66 14.55; In14 10.84 6.64 14.62; As27 10.87 4.31 13.24; As31 10.96 8.56 12.83; In125 9.62 6.55 18.12; C126 12.43 6.55 16.12; H127 13.40 6.45 15.62; H128 12.44 7.46 16.72; H129 12.30 5.68 16.76; C130 9.57 4.40 18.03; H131 10.45 3.95 18.49; H132 8.68 4.02 18.53; H133 9.51 4.10 16.98; C134 10.38 8.02 19.48; H135 9.56 8.44 20.06; H136 11.11 7.58 20.16; H137 10.84 8.83 18.91"}, "run_times": ["relaxations with the learned potential PET-MAD and D3(BJ) (124 atoms): 26 s on 8 vCPUs (AMD EPYC).", "search for the step's paths with the learned potential PET-MAD and D3(BJ) (137 atoms): 2,298 s on 16 vCPUs (AMD EPYC).", "r²SCAN+rVV10 relaxation in our DFT code, with the learned potential PET-MAD choosing the steps, 8 runs (124 to 137 atoms): 107 to 1,077 s each on 16 vCPUs (AMD EPYC, Intel Xeon).", "r²SCAN+rVV10 single point in our DFT code, with a search for lower electronic states, 10 runs (124 to 137 atoms): 218 to 1,019 s each on 16 vCPUs (AMD EPYC, Intel Xeon).", "r²SCAN+rVV10 relaxation of a molecule in our DFT code, with the learned potential PET-MAD choosing the steps (13 atoms): 17 s on 8 vCPUs (AMD EPYC).", "r²SCAN+rVV10 single point of a molecule in our DFT code, with a search for lower electronic states (13 atoms): 26 s on 8 vCPUs (AMD EPYC).", "r²SCAN+rVV10 search for saddles and their ends in our DFT code, with the learned potential PET-MAD choosing the steps (137 atoms): 4,303 s on 16 vCPUs (AMD EPYC).", "search for the lowest product with the learned potential PET-MAD and D3(BJ) (137 atoms): 451 s on 16 vCPUs (AMD EPYC).", "rev-vdW-DF2 single point in our DFT code, with a search for lower electronic states, 2 runs (124 to 137 atoms): 139 to 599 s each on 16 vCPUs (AMD EPYC, Intel Xeon).", "RPBE single point in our DFT code, with a search for lower electronic states, 2 runs (124 to 137 atoms): 146 to 275 s each on 16 vCPUs (AMD EPYC, Intel Xeon).", "HSE06-D3(BJ) single point in our DFT code, with a search for lower electronic states (137 atoms): 48 s on one H100.", "rev-vdW-DF2 single point of a molecule in our DFT code, with a search for lower electronic states (13 atoms): 21 s on 8 vCPUs (AMD EPYC).", "RPBE single point of a molecule in our DFT code, with a search for lower electronic states (13 atoms): 12 s on 8 vCPUs (AMD EPYC).", "HSE06-D3(BJ) single point of a molecule in our DFT code, with a search for lower electronic states (13 atoms): 28 s on 8 vCPUs (AMD EPYC).", "HSE06-D3(BJ) single point in our DFT code, with a search for lower electronic states (124 atoms): 46 s on one H200.", "rev-vdW-DF2 single points on 2 structures in our DFT code, with a search for lower electronic states (137 atoms): 638 s on 16 vCPUs (Intel Xeon).", "RPBE single points on 2 structures in our DFT code, with a search for lower electronic states (137 atoms): 1,434 s on 16 vCPUs (Intel Xeon).", "HSE06-D3(BJ) single points on 2 structures in our DFT code, with a search for lower electronic states (137 atoms): 92 s on one H100.", "r²SCAN+rVV10 force constants by finite differences in our DFT code, 3 runs (124 to 137 atoms): 1,673 to 4,924 s each on 16 vCPUs (AMD EPYC, Intel Xeon).", "r²SCAN+rVV10 force constants by finite differences in our DFT code (13 atoms): 400 s on 8 vCPUs (AMD EPYC)."]}